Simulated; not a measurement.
{"material": "amorphous TiO₂ on SiGe₃", "family": "amorphous insulators on silicon, germanium and other cubic channels", "design": {"channel": "SiGe3", "host": "Ti", "guest": null, "share": 0.3, "nitrogen": 0}, "what": "one periodic stack of amorphous TiO₂ and SiGe₃(001), with two interfaces", "formula": "Ti41Ge64O98Si24", "method": "A stack is periodic, with two abrupt interfaces on SiGe₃(001), and has no native oxide, interlayer, hydrogen or fixed charge. The insulator has just enough extra anions to take the electrons of the faces' cut bonds. The channel is an unstrained, ordered cell of eight atoms, and not a random alloy. The insulator was melted and quenched between the faces by the learned potential PET-MAD, with every mass set to 25 u, under restraints that keep the channel whole, its back bonds free of anions, the anions apart and the film unpolarised. Then r²SCAN relaxed it for up to about eight steps at one k-point, with the channel's inner planes held, and lined up the two sides by the potentials at their atoms. The insulator's edges are medians over 6 cells of the glass alone, which PET-MAD quenched and r²SCAN relaxed. They are from PBE0 with 1/ε∞ of exact exchange, in one snapshot of PET-MAD's zero-point and 300 K vibrations. The channel's edges are HSE06's at r²SCAN's lattice, with the valence edge raised as spin–orbit coupling raises r²SCAN's. The code is our DFT code, but for the channel's lattice and spin–orbit shift and the glass's ε∞, which are VASP's.", "check_against_measurements": {"summary": "This method failed its check, against internal photoemission from one group on 12 channels and photoemission from seven groups on silicon. Between channels, a change in the insulator's conduction edge over the channel's valence edge was 0.68 eV off (root mean square), where 0.5 was allowed and predicting no change gives 0.70. A change of insulator was 0.69 eV off for electrons, against 0.64, and 0.87 for holes, against 0.92. Without silica, both were about twice as far off as predicting no change. Against internal photoemission, the conduction edges of insulators other than silica lay 0.5 eV too low on silicon, on average, and 0.5 eV too high on germanium. Barriers for holes were 0.7 eV too high on average, and Al₂O₃'s and HfO₂'s on silicon 0.9 to 2.3 eV too high. Nine of the alloy channels weren't compared, SiGe among them. The channel's gap, which the barrier for electrons subtracts, is unchecked, as are the density, the permittivity and the bonds.", "properties": {}}, "caveats": ["The potential feels no long-range field, and it sets where the ions near the interface end up, and so the interface's dipole. Melting eight pairs again in r²SCAN moved their mean barriers by up to 0.7 eV, and the standard errors leave that out.", "A stack has a gap if r²SCAN gives it over 0.3 eV at its one k-point. The others are averaged in, and the mean is unsound if they are the majority.", "By our own rule, a cell is partly crystallised if its cations' strongest Bragg peak is over half a perfect crystal's. Glassy ones have 0.15 to 0.4 of it, and some lie between.", "The hybrid's gaps of these glasses can miss those of real films by about 2 eV either way. Silica's is 9.9 eV against a measured 8.9 (Afanas'ev and Stesmans, 2000)."], "this_stack": {"electron_barrier_ev": 0.246, "hole_barrier_ev": 3.597, "r2scan_gap_at_one_k_point_ev": 0.402}, "mean_of_all_stacks": {"electron_barrier_ev": 0.695, "hole_barrier_ev": 3.148, "percent_with_a_gap": 100.0}, "partly_crystallised": false, "strongest_bragg_peak_of_the_cations": 0.231, "mean_atom_of_the_channel_faces": {"bonds_to_insulator_anions": 2.062, "bonds_to_insulator_cations": 0.0, "bonds_along_the_face": 0.0, "share_with_under_four_bonds": 0.0}, "largest_force_left_ev_angstrom": 0.076, "quench_ps": 14.7, "structure_from_learned_potential": {"lattice_angstrom": [[11.229, 0.0, 0.0], [0.0, 11.229, 0.0], [0.0, 0.0, 30.4]], "sites_fractional": [["Ge", 0.0, 0.0178, 0.4649], ["Ge", 0.2173, 0.2384, 0.4624], ["Ge", 0.9628, 0.4814, 0.4576], ["Ge", 0.27, 0.7664, 0.4599], ["Ge", 0.4841, 0.973, 0.454], ["Ge", 0.7544, 0.2641, 0.4625], ["Ge", 0.5289, 0.5301, 0.4551], ["Ge", 0.7385, 0.7403, 0.4491], ["Ge", 0.3678, 0.1272, 0.4174], ["Ge", 0.3703, 0.6232, 0.4131], ["Ge", 0.8629, 0.123, 0.4159], ["Ge", 0.8689, 0.6173, 0.4068], ["Si", 0.1189, 0.3816, 0.4158], ["Si", 0.1183, 0.8756, 0.4191], ["Si", 0.6262, 0.3761, 0.4136], ["Si", 0.6226, 0.8761, 0.4074], ["Si", 0.2437, 0.9983, 0.3719], ["Si", 0.2456, 0.4969, 0.3702], ["Si", 0.7489, 0.0003, 0.3681], ["Si", 0.7434, 0.4929, 0.3662], ["Ge", 0.9976, 0.2495, 0.3709], ["Ge", 0.0034, 0.7511, 0.37], ["Ge", 0.498, 0.2495, 0.3712], ["Ge", 0.4972, 0.7468, 0.3669], ["Ge", 0.1264, 0.1236, 0.3232], ["Ge", 0.3736, 0.3764, 0.3232], ["Ge", 0.1264, 0.6236, 0.3232], ["Ge", 0.3736, 0.8764, 0.3232], ["Ge", 0.6264, 0.1236, 0.3232], ["Ge", 0.8736, 0.3764, 0.3232], ["Ge", 0.6264, 0.6236, 0.3232], ["Ge", 0.8736, 0.8764, 0.3232], ["Ge", 0.0014, 0.9986, 0.276], ["Ge", 0.2486, 0.2514, 0.276], ["Ge", 0.0014, 0.4986, 0.276], ["Ge", 0.2486, 0.7514, 0.276], ["Ge", 0.5014, 0.9986, 0.276], ["Ge", 0.7486, 0.2514, 0.276], ["Ge", 0.5014, 0.4986, 0.276], ["Ge", 0.7486, 0.7514, 0.276], ["Ge", 0.3736, 0.1236, 0.2298], ["Ge", 0.3736, 0.6236, 0.2298], ["Ge", 0.8736, 0.1236, 0.2298], ["Ge", 0.8736, 0.6236, 0.2298], ["Si", 0.1264, 0.3764, 0.2298], ["Si", 0.1264, 0.8764, 0.2298], ["Si", 0.6264, 0.3764, 0.2298], ["Si", 0.6264, 0.8764, 0.2298], ["Si", 0.2486, 0.9986, 0.1847], ["Si", 0.2486, 0.4986, 0.1847], ["Si", 0.7486, 0.9986, 0.1847], ["Si", 0.7486, 0.4986, 0.1847], ["Ge", 0.0014, 0.2514, 0.1847], ["Ge", 0.0014, 0.7514, 0.1847], ["Ge", 0.5014, 0.2514, 0.1847], ["Ge", 0.5014, 0.7514, 0.1847], ["Ge", 0.1264, 0.1236, 0.1385], ["Ge", 0.3736, 0.3764, 0.1385], ["Ge", 0.1264, 0.6236, 0.1385], ["Ge", 0.3736, 0.8764, 0.1385], ["Ge", 0.6264, 0.1236, 0.1385], ["Ge", 0.8736, 0.3764, 0.1385], ["Ge", 0.6264, 0.6236, 0.1385], ["Ge", 0.8736, 0.8764, 0.1385], ["Ge", 0.0022, 0.9985, 0.0868], ["Ge", 0.253, 0.2493, 0.0898], ["Ge", 0.0016, 0.5006, 0.0923], ["Ge", 0.2445, 0.7568, 0.089], ["Ge", 0.4986, 0.0034, 0.0901], ["Ge", 0.7478, 0.2502, 0.0914], ["Ge", 0.4998, 0.5011, 0.0888], ["Ge", 0.748, 0.7541, 0.0891], ["Ge", 0.3573, 0.1071, 0.0409], ["Ge", 0.3716, 0.6324, 0.0431], ["Ge", 0.8672, 0.1232, 0.0427], ["Ge", 0.8749, 0.6218, 0.0457], ["Si", 0.1292, 0.3821, 0.047], ["Si", 0.1262, 0.8773, 0.0362], ["Si", 0.6244, 0.3703, 0.0445], ["Si", 0.6302, 0.8873, 0.0433], ["Si", 0.2473, 0.9478, 0.9752], ["Si", 0.2312, 0.5198, 0.0007], ["Si", 0.7286, 0.0232, 0.9936], ["Si", 0.7699, 0.4773, 0.0048], ["Ge", 0.9776, 0.2798, 0.0032], ["Ge", 0.0147, 0.7162, 0.9925], ["Ge", 0.5147, 0.2199, 0.999], ["Ge", 0.479, 0.7893, 0.9992], ["O", 0.8696, 0.3869, 0.9842], ["O", 0.0843, 0.5066, 0.687], ["O", 0.5739, 0.2625, 0.7595], ["O", 0.8219, 0.7816, 0.4962], ["Ti", 0.1194, 0.156, 0.9139], ["O", 0.49, 0.4949, 0.5092], ["Ti", 0.7236, 0.2308, 0.6194], ["O", 0.8366, 0.5545, 0.8712], ["O", 0.0554, 0.2396, 0.8532], ["O", 0.024, 0.0281, 0.8972], ["O", 0.6109, 0.8541, 0.8708], ["O", 0.9471, 0.962, 0.6187], ["Ti", 0.6956, 0.2469, 0.8567], ["Ti", 0.1922, 0.2999, 0.577], ["O", 0.8823, 0.1202, 0.7807], ["Ti", 0.1798, 0.7483, 0.5638], ["O", 0.52, 0.2828, 0.8495], ["Ti", 0.1415, 0.6486, 0.6821], ["O", 0.2461, 0.3151, 0.8054], ["O", 0.2094, 0.6426, 0.6112], ["O", 0.7968, 0.9689, 0.9509], ["O", 0.6288, 0.1198, 0.9785], ["O", 0.1024, 0.7578, 0.8629], ["O", 0.0467, 0.3729, 0.5899], ["Ti", 0.7073, 0.5072, 0.9067], ["O", 0.3198, 0.2069, 0.6073], ["O", 0.0123, 0.419, 0.8036], ["Ti", 0.3606, 0.3641, 0.9174], ["O", 0.0227, 0.7728, 0.5548], ["O", 0.9587, 0.0289, 0.5211], ["Ti", 0.1124, 0.7301, 0.7956], ["Ti", 0.6767, 0.8616, 0.7095], ["O", 0.8286, 0.9394, 0.8431], ["O", 0.8742, 0.3617, 0.4761], ["O", 0.4828, 0.9248, 0.799], ["Ti", 0.5633, 0.1325, 0.5382], ["O", 0.7966, 0.5349, 0.7583], ["O", 0.3522, 0.7144, 0.8784], ["O", 0.4937, 0.6953, 0.8176], ["O", 0.9964, 0.2344, 0.6695], ["O", 0.62, 0.3761, 0.595], ["O", 0.1949, 0.0275, 0.7619], ["O", 0.4238, 0.3979, 0.6575], ["O", 0.2032, 0.5696, 0.8149], ["O", 0.2765, 0.9864, 0.8596], ["Ti", 0.3197, 0.5192, 0.6247], ["Ti", 0.2931, 0.0396, 0.5891], ["O", 0.8612, 0.1989, 0.5906], ["O", 0.634, 0.6389, 0.4708], ["Ti", 0.4472, 0.2876, 0.7992], ["O", 0.0277, 0.2346, 0.9503], ["O", 0.5529, 0.4944, 0.7129], ["O", 0.8037, 0.7962, 0.6765], ["O", 0.3875, 0.9162, 0.9833], ["Ti", 0.877, 0.5092, 0.8101], ["O", 0.5737, 0.7591, 0.7311], ["Ti", 0.2374, 0.8314, 0.8803], ["O", 0.6874, 0.3524, 0.9026], ["O", 0.4164, 0.0454, 0.5553], ["O", 0.7112, 0.5505, 0.964], ["O", 0.3685, 0.1405, 0.7854], ["Ti", 0.6427, 0.9431, 0.8226], ["Ti", 0.9589, 0.2583, 0.808], ["O", 0.3055, 0.5812, 0.6823], ["O", 0.6935, 0.5785, 0.6629], ["Ti", 0.5751, 0.4717, 0.6457], ["Ti", 0.6183, 0.1889, 0.7104], ["Ti", 0.0326, 0.3834, 0.6497], ["Ti", 0.4765, 0.9866, 0.6793], ["Ti", 0.3635, 0.5796, 0.8231], ["O", 0.6633, 0.3343, 0.6724], ["O", 0.6941, 0.217, 0.5117], ["O", 0.2201, 0.0766, 0.9523], ["Ti", 0.9717, 0.0817, 0.5776], ["O", 0.8045, 0.3354, 0.8225], ["O", 0.4331, 0.4533, 0.7887], ["O", 0.3335, 0.9887, 0.6462], ["O", 0.8317, 0.3104, 0.7307], ["O", 0.2084, 0.3687, 0.6428], ["Ti", 0.5194, 0.7273, 0.8877], ["O", 0.2329, 0.283, 0.8969], ["O", 0.129, 0.1081, 0.4588], ["O", 0.6428, 0.0952, 0.8312], ["O", 0.3841, 0.8662, 0.4759], ["O", 0.0576, 0.2296, 0.7551], ["O", 0.7671, 0.1472, 0.6756], ["Ti", 0.9596, 0.8808, 0.6687], ["Ti", 0.1697, 0.4049, 0.8481], ["Ti", 0.9084, 0.1678, 0.7133], ["O", 0.2058, 0.851, 0.9376], ["O", 0.4678, 0.2769, 0.9469], ["O", 0.2273, 0.1465, 0.6943], ["Ti", 0.2196, 0.2085, 0.7572], ["O", 0.5792, 0.8872, 0.6575], ["O", 0.6294, 0.1256, 0.5949], ["Ti", 0.8652, 0.0125, 0.8972], ["O", 0.96, 0.7129, 0.9366], ["O", 0.269, 0.8167, 0.8], ["O", 0.9722, 0.5681, 0.506], ["O", 0.3208, 0.3284, 0.7264], ["Ti", 0.839, 0.6402, 0.6449], ["O", 0.1322, 0.6102, 0.9816], ["O", 0.2031, 0.2811, 0.5174], ["O", 0.4703, 0.2655, 0.5314], ["O", 0.994, 0.7089, 0.6543], ["O", 0.9237, 0.9905, 0.7137], ["O", 0.4825, 0.1649, 0.6764], ["O", 0.9676, 0.644, 0.8158], ["O", 0.128, 0.1284, 0.581], ["O", 0.4734, 0.5555, 0.6052], ["Ti", 0.7649, 0.4451, 0.7095], ["O", 0.5234, 0.7445, 0.9462], ["Ti", 0.4435, 0.7708, 0.7682], ["O", 0.88, 0.4724, 0.6622], ["Ti", 0.3296, 0.2597, 0.6656], ["O", 0.0779, 0.5062, 0.8875], ["O", 0.3748, 0.91, 0.7219], ["O", 0.5819, 0.0194, 0.495], ["Ti", 0.3236, 0.9829, 0.8033], ["O", 0.606, 0.0233, 0.7212], ["O", 0.3618, 0.6345, 0.7568], ["O", 0.3353, 0.4627, 0.8674], ["O", 0.8103, 0.1565, 0.885], ["O", 0.8215, 0.6467, 0.5874], ["Ti", 0.8899, 0.9547, 0.7845], ["Ti", 0.9927, 0.6372, 0.8847], ["O", 0.3121, 0.4259, 0.5711], ["Ti", 0.401, 0.4879, 0.7262], ["O", 0.1228, 0.6937, 0.7383], ["Ti", 0.2306, 0.979, 0.7037], ["O", 0.127, 0.8785, 0.6793], ["O", 0.2259, 0.8958, 0.571], ["O", 0.02, 0.8651, 0.7859], ["O", 0.2306, 0.6974, 0.5099], ["Ti", 0.4776, 0.4079, 0.557], ["O", 0.5786, 0.5752, 0.8828], ["Ti", 0.9011, 0.6882, 0.5357], ["O", 0.7421, 0.8913, 0.7689], ["O", 0.3009, 0.4548, 0.9607]]}, "structure_after_r2scan": {"lattice_angstrom": [[11.229, 0.0, 0.0], [0.0, 11.229, 0.0], [0.0, 0.0, 30.4]], "sites_fractional": [["Ge", 0.0094, 0.0159, 0.4647], ["Ge", 0.2178, 0.2359, 0.4651], ["Ge", 0.9647, 0.4765, 0.4587], ["Ge", 0.2728, 0.7663, 0.4618], ["Ge", 0.4841, 0.9686, 0.4548], ["Ge", 0.758, 0.2661, 0.4628], ["Ge", 0.5284, 0.5299, 0.4545], ["Ge", 0.7363, 0.7338, 0.4537], ["Ge", 0.3707, 0.128, 0.4197], ["Ge", 0.3705, 0.6243, 0.4136], ["Ge", 0.8664, 0.1217, 0.4178], ["Ge", 0.8693, 0.6168, 0.4097], ["Si", 0.1203, 0.3773, 0.4175], ["Si", 0.1214, 0.8728, 0.4198], ["Si", 0.6283, 0.3767, 0.4143], ["Si", 0.6259, 0.873, 0.41], ["Si", 0.2456, 0.9995, 0.3724], ["Si", 0.2456, 0.4959, 0.3704], ["Si", 0.7497, 0.9995, 0.3689], ["Si", 0.7451, 0.4946, 0.3666], ["Ge", 0.9979, 0.249, 0.371], ["Ge", 0.0031, 0.7504, 0.3703], ["Ge", 0.499, 0.2499, 0.3712], ["Ge", 0.4993, 0.7475, 0.3672], ["Ge", 0.1264, 0.1236, 0.3232], ["Ge", 0.3736, 0.3764, 0.3232], ["Ge", 0.1264, 0.6236, 0.3232], ["Ge", 0.3736, 0.8764, 0.3232], ["Ge", 0.6264, 0.1236, 0.3232], ["Ge", 0.8736, 0.3764, 0.3232], ["Ge", 0.6264, 0.6236, 0.3232], ["Ge", 0.8736, 0.8764, 0.3232], ["Ge", 0.0014, 0.9986, 0.276], ["Ge", 0.2486, 0.2514, 0.276], ["Ge", 0.0014, 0.4986, 0.276], ["Ge", 0.2486, 0.7514, 0.276], ["Ge", 0.5014, 0.9986, 0.276], ["Ge", 0.7486, 0.2514, 0.276], ["Ge", 0.5014, 0.4986, 0.276], ["Ge", 0.7486, 0.7514, 0.276], ["Ge", 0.3736, 0.1236, 0.2298], ["Ge", 0.3736, 0.6236, 0.2298], ["Ge", 0.8736, 0.1236, 0.2298], ["Ge", 0.8736, 0.6236, 0.2298], ["Si", 0.1264, 0.3764, 0.2298], ["Si", 0.1264, 0.8764, 0.2298], ["Si", 0.6264, 0.3764, 0.2298], ["Si", 0.6264, 0.8764, 0.2298], ["Si", 0.2486, 0.9986, 0.1847], ["Si", 0.2486, 0.4986, 0.1847], ["Si", 0.7486, 0.9986, 0.1847], ["Si", 0.7486, 0.4986, 0.1847], ["Ge", 0.0014, 0.2514, 0.1847], ["Ge", 0.0014, 0.7514, 0.1847], ["Ge", 0.5014, 0.2514, 0.1847], ["Ge", 0.5014, 0.7514, 0.1847], ["Ge", 0.1264, 0.1236, 0.1385], ["Ge", 0.3736, 0.3764, 0.1385], ["Ge", 0.1264, 0.6236, 0.1385], ["Ge", 0.3736, 0.8764, 0.1385], ["Ge", 0.6264, 0.1236, 0.1385], ["Ge", 0.8736, 0.3764, 0.1385], ["Ge", 0.6264, 0.6236, 0.1385], ["Ge", 0.8736, 0.8764, 0.1385], ["Ge", 0.0033, 0.9972, 0.0882], ["Ge", 0.2542, 0.2478, 0.0912], ["Ge", 0.0008, 0.5012, 0.0932], ["Ge", 0.2454, 0.7557, 0.0899], ["Ge", 0.4969, 0.0038, 0.0913], ["Ge", 0.7492, 0.2493, 0.0919], ["Ge", 0.5016, 0.4996, 0.0902], ["Ge", 0.7498, 0.7522, 0.0912], ["Ge", 0.3552, 0.1067, 0.0416], ["Ge", 0.3748, 0.63, 0.0449], ["Ge", 0.8701, 0.1212, 0.0437], ["Ge", 0.8737, 0.6226, 0.0462], ["Si", 0.1299, 0.3794, 0.0497], ["Si", 0.1275, 0.8778, 0.0376], ["Si", 0.6244, 0.3698, 0.0452], ["Si", 0.6305, 0.8842, 0.0474], ["Si", 0.258, 0.9523, 0.9812], ["Si", 0.2307, 0.5184, 0.0057], ["Si", 0.7261, 0.0186, 0.9989], ["Si", 0.7728, 0.4741, 0.0069], ["Ge", 0.9828, 0.2773, 0.0059], ["Ge", 0.0176, 0.718, 0.9952], ["Ge", 0.5148, 0.2181, 0.0027], ["Ge", 0.4857, 0.785, 0.0031], ["O", 0.8741, 0.3838, 0.9881], ["O", 0.0942, 0.4903, 0.6961], ["O", 0.5734, 0.2521, 0.7608], ["O", 0.8201, 0.7674, 0.5022], ["Ti", 0.1214, 0.1486, 0.9168], ["O", 0.4758, 0.4868, 0.507], ["Ti", 0.732, 0.217, 0.6154], ["O", 0.8585, 0.5459, 0.8723], ["O", 0.0615, 0.1684, 0.8542], ["O", 0.0196, 0.013, 0.916], ["O", 0.6332, 0.8571, 0.8759], ["O", 0.9526, 0.9504, 0.6195], ["Ti", 0.7157, 0.2356, 0.8612], ["Ti", 0.1958, 0.2895, 0.5795], ["O", 0.9077, 0.1045, 0.777], ["Ti", 0.1863, 0.7372, 0.5676], ["O", 0.5433, 0.2711, 0.8526], ["Ti", 0.1566, 0.6275, 0.6849], ["O", 0.2698, 0.3173, 0.8109], ["O", 0.2197, 0.6308, 0.6164], ["O", 0.7906, 0.954, 0.9573], ["O", 0.6281, 0.116, 0.9833], ["O", 0.1183, 0.7579, 0.8635], ["O", 0.0536, 0.362, 0.5974], ["Ti", 0.723, 0.5063, 0.9073], ["O", 0.3246, 0.1981, 0.6112], ["O", 0.0395, 0.3982, 0.8204], ["Ti", 0.3583, 0.362, 0.9225], ["O", 0.029, 0.7611, 0.5605], ["O", 0.9613, 0.0086, 0.5214], ["Ti", 0.1339, 0.7269, 0.7961], ["Ti", 0.7023, 0.8651, 0.7098], ["O", 0.8526, 0.9344, 0.8464], ["O", 0.8735, 0.3627, 0.4813], ["O", 0.4955, 0.9224, 0.8033], ["Ti", 0.5681, 0.1249, 0.5365], ["O", 0.8239, 0.5004, 0.761], ["O", 0.3724, 0.7209, 0.883], ["O", 0.5124, 0.6992, 0.8199], ["O", 0.0012, 0.2211, 0.6772], ["O", 0.6247, 0.3685, 0.5893], ["O", 0.209, 0.0261, 0.7653], ["O", 0.444, 0.3941, 0.6606], ["O", 0.2345, 0.5688, 0.8184], ["O", 0.2865, 0.9766, 0.863], ["Ti", 0.336, 0.5123, 0.627], ["Ti", 0.2993, 0.0306, 0.5922], ["O", 0.8729, 0.1831, 0.5886], ["O", 0.6306, 0.6342, 0.4762], ["Ti", 0.4614, 0.281, 0.8047], ["O", 0.0367, 0.2366, 0.9528], ["O", 0.5868, 0.4745, 0.7193], ["O", 0.8128, 0.7737, 0.6765], ["O", 0.3979, 0.9115, 0.9866], ["Ti", 0.905, 0.4927, 0.8145], ["O", 0.5918, 0.7668, 0.7325], ["Ti", 0.2502, 0.8282, 0.8872], ["O", 0.7029, 0.3531, 0.9044], ["O", 0.4182, 0.0373, 0.558], ["O", 0.7212, 0.5477, 0.9646], ["O", 0.3791, 0.1359, 0.7935], ["Ti", 0.655, 0.9373, 0.8245], ["Ti", 0.982, 0.2321, 0.812], ["O", 0.3221, 0.5663, 0.6863], ["O", 0.7052, 0.5612, 0.6629], ["Ti", 0.5918, 0.4579, 0.6398], ["Ti", 0.6328, 0.1885, 0.7124], ["Ti", 0.0423, 0.37, 0.6569], ["Ti", 0.4927, 0.986, 0.6821], ["Ti", 0.4, 0.5755, 0.826], ["O", 0.6731, 0.3212, 0.6663], ["O", 0.693, 0.2143, 0.5117], ["O", 0.2307, 0.0754, 0.9533], ["Ti", 0.9801, 0.0645, 0.5762], ["O", 0.83, 0.3125, 0.8266], ["O", 0.4603, 0.4487, 0.7927], ["O", 0.3468, 0.9838, 0.6504], ["O", 0.7976, 0.2737, 0.7309], ["O", 0.2203, 0.3622, 0.6486], ["Ti", 0.5381, 0.7316, 0.8923], ["O", 0.2273, 0.2919, 0.8985], ["O", 0.1406, 0.1004, 0.4721], ["O", 0.6686, 0.0901, 0.8308], ["O", 0.384, 0.8669, 0.4796], ["O", 0.0839, 0.24, 0.7626], ["O", 0.7729, 0.1282, 0.6684], ["Ti", 0.9653, 0.8672, 0.669], ["Ti", 0.1966, 0.423, 0.85], ["Ti", 0.892, 0.1459, 0.7105], ["O", 0.217, 0.8494, 0.9435], ["O", 0.4663, 0.2715, 0.9496], ["O", 0.2443, 0.1471, 0.6992], ["Ti", 0.2384, 0.2088, 0.7622], ["O", 0.6032, 0.8933, 0.6599], ["O", 0.6323, 0.1143, 0.5936], ["Ti", 0.8668, 0.9964, 0.9051], ["O", 0.9697, 0.7126, 0.9378], ["O", 0.2872, 0.812, 0.7988], ["O", 0.9852, 0.5613, 0.508], ["O", 0.3415, 0.3278, 0.7307], ["Ti", 0.856, 0.6214, 0.6477], ["O", 0.1323, 0.6091, 0.9871], ["O", 0.2037, 0.2878, 0.5206], ["O", 0.4654, 0.2534, 0.5292], ["O", 0.0106, 0.697, 0.659], ["O", 0.8931, 0.9645, 0.7126], ["O", 0.4933, 0.1592, 0.6788], ["O", 0.9957, 0.6259, 0.8151], ["O", 0.1351, 0.119, 0.5821], ["O", 0.4842, 0.5518, 0.606], ["Ti", 0.7574, 0.4343, 0.7122], ["O", 0.5396, 0.7408, 0.9505], ["Ti", 0.4598, 0.7717, 0.7683], ["O", 0.8911, 0.4571, 0.668], ["Ti", 0.3418, 0.2567, 0.6681], ["O", 0.1065, 0.5185, 0.893], ["O", 0.3921, 0.9102, 0.7257], ["O", 0.5839, 0.0057, 0.4977], ["Ti", 0.3346, 0.9769, 0.8067], ["O", 0.6258, 0.0254, 0.7247], ["O", 0.3925, 0.6267, 0.7583], ["O", 0.3637, 0.4643, 0.873], ["O", 0.8117, 0.1432, 0.8958], ["O", 0.8401, 0.6221, 0.5904], ["Ti", 0.901, 0.9417, 0.7883], ["Ti", 0.0106, 0.6383, 0.8865], ["O", 0.3212, 0.4138, 0.5763], ["Ti", 0.4275, 0.478, 0.7289], ["O", 0.1535, 0.6904, 0.7387], ["Ti", 0.2444, 0.9803, 0.7069], ["O", 0.1233, 0.8972, 0.6855], ["O", 0.23, 0.8824, 0.5804], ["O", 0.0318, 0.8509, 0.7851], ["O", 0.2368, 0.6985, 0.5132], ["Ti", 0.4777, 0.3957, 0.5533], ["O", 0.5956, 0.5794, 0.8837], ["Ti", 0.9099, 0.6757, 0.538], ["O", 0.7511, 0.8803, 0.7746], ["O", 0.3024, 0.453, 0.9661]]}, "definitions": "The barrier for holes is the channel's valence edge less the insulator's, and that for electrons is the insulator's conduction edge less the channel's. By our own rule, the glass's valence edge passes over one filled level for every 20 anions, which in oxides usually puts it 0.2 to 0.7 eV under the highest, and with nitrogen can put it further. Its conduction edge passes over up to as many empty levels that are spread over fewer than ten atoms.", "run_times": ["r²SCAN and HSE06 on the channel's crystal in our DFT code (8 atoms): 227 s on 16 vCPUs (AMD EPYC).", "melt, quench and vibrations of the glass with PET-MAD, 6 runs (105 atoms): 1,273 to 3,228 s each on 4 vCPUs (AMD EPYC, Intel Xeon).", "r²SCAN relaxation of the glass in our DFT code, 6 runs (105 atoms): 143 to 1,404 s each on 16 vCPUs (AMD EPYC, Intel Xeon).", "levels of the glass in our DFT code, once with HSE06 and twice with dielectric-dependent PBE0, 6 runs (105 atoms): 282 to 732 s each on 16 vCPUs (AMD EPYC).", "melt and quench of the insulator on the channel with PET-MAD, 10 runs (227 atoms): 776 to 1,218 s each on 16 vCPUs (AMD EPYC, Intel Xeon).", "r²SCAN relaxation of the stack in our DFT code, 10 runs (227 atoms): 209 to 519 s each on 16 vCPUs (AMD EPYC, Intel Xeon)."]}